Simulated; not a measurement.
{"formula": "Ni7Sn3", "space_group": "C2/m", "property": "plasma frequency and Fermi velocity", "method": {"name": "r²SCAN", "program": "The DFT code and BoltzTraP2 26.3.1", "known_error": "In our tests on 28 metals, its plasma frequencies missed the measured ones by 13% in the median and were mostly too high, most of all in the magnets Fe and FeSn, at 1.7 and 2.6 times the measured."}, "notes": ["BoltzTraP2 interpolated the bands from 1234 irreducible k-points. The sums over the Fermi surface are at 300 K, without spin–orbit coupling. The plasma frequency is Drude's, unscreened. All electrons are taken to have one mean free path λ, which isn't calculated. Correlations that make electrons heavier are left out."], "values": {"plasma_frequency_eV": 3.72, "rms_fermi_velocity_1e5_m_per_s": 3.71, "resistivity_times_mean_free_path_1e-16_ohm_m2": 14.5, "lowest_plasma_frequency_eV": 2.98, "highest_plasma_frequency_eV": 4.32, "resistivity_times_mean_free_path_along_best_axis_1e-16_ohm_m2": 12.1, "resistivity_times_mean_free_path_along_worst_axis_1e-16_ohm_m2": 19.7}, "structure": {"cell": {"a": 13.651, "b": 3.777, "c": 5.263, "beta": 103.84}, "sites": [["Ni", "2a", 0, 0, 0], ["Ni", "4i", 0.1964, 0, 0.6251], ["Ni", "4i", 0.4005, 0, 0.1784], ["Ni", "4i", 0.4047, 0, 0.6866], ["Sn", "2c", 0, 0, 0.5], ["Sn", "4i", 0.1927, 0, 0.1411]], "relaxed_in": "r²SCAN", "starting_structure": "a calculated one from the Alexandria database"}, "ground_state": {"method": "r²SCAN", "program": "dft", "energy_above_hull_meV_per_atom": 77, "magnetic_order": "none"}, "notes_on_the_results": {"notes": ["The plasma frequency is 4.32 eV at 12° from the normal to the bc plane, 3.73 along b and 2.98 at 12° from c, with a root mean square of 3.72. On their own k-mesh, these sums have 0.51 states per eV and atom at the Fermi level.", "The resistivity times λ is 12.1 × 10⁻¹⁶ Ω m² at 12° from the normal to the bc plane, 13.7 along b and 19.7 at 12° from c, with a harmonic mean of 14.5."]}, "run_times": {"this_property": ["r²SCAN single point with band energies, 6 runs (10 atoms, 360 k-points): from 8 s (bands at 163 k-points) to 35 s (bands at 320 k-points) on 16 vCPUs, summing to 89 s.", "BoltzTraP2, band interpolation and Boltzmann transport, 3 runs (10 atoms): from 5 s (6 bands, 163 irreducible k-points) to 8 s (7 bands, 1,234 irreducible k-points) on 4 vCPUs (AMD EPYC), summing to 18 s.", "Together these used 25 vCPU-minutes."]}}